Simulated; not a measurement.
{"formula": "ZnWO4", "space_group": "P2/c", "property": "sound speeds, the Debye temperature, and rough estimates of the thermal conductivity", "method": {"name": "Christoffel's equation for sound, starting from the crystal as relaxed in r²SCAN", "program": "dft", "run_in": "r²SCAN", "by_quantity": ["Debye temperature, longitudinal speed of sound, transverse speed of sound: r²SCAN, from the elastic constants"], "in_general": "The elastic constants, from strained cells in the ground state's own method, give the speeds and the Debye temperature. Cahill's model gives the conductivity of a glass, and Slack's formula a rough one for the crystal, with no scattering calculated and the anharmonicity guessed from Poisson's ratio. In our test on 51 measured crystals, with r²SCAN's elastic constants, Slack's was typically off by a factor of 2.6, either way. The ground state's own program gives the stresses. Our own scripts fit the elastic constants to them, and apply the published formulas."}, "structure": {"cell": {"a": 4.675, "b": 5.725, "c": 4.912, "beta": 90.57}, "sites": [["Zn", "2e", 0, 0.1797, 0.25], ["W", "2f", 0.5, 0.683, 0.25], ["O", "4g", 0.2438, 0.124, 0.5969], ["O", "4g", 0.2832, 0.394, 0.0635]], "relaxed_in": "r²SCAN", "starting_structure": "a measured one from the Crystallography Open Database"}, "values": {"longitudinal_sound_speed_of_a_polycrystal_in_km/s": 5.44, "shear_sound_speed_of_a_polycrystal_in_km/s": 2.64, "Debye_mean_of_the_sound_speeds_in_km/s": 2.94, "highest_sound_speed_in_any_direction_in_km/s": 6.22, "lowest_sound_speed_in_any_direction_in_km/s": 1.79, "acoustic_impedance_of_a_polycrystal_in_MRayl": 43.1, "Debye_temperature_from_the_elastic_constants_in_K": 394, "least_lattice_thermal_conductivity_at_300_K_by_Cahill's_model_in_W/(m_K)": 1.05, "lattice_thermal_conductivity_at_300_K_by_Slack's_formula_in_W/(m_K)": 3.1}, "notes_on_the_results": {"notes": ["Sound, from the elastic constants by the DFT code's r²SCAN: in a polycrystal 5.44 km/s lengthwise and 2.64 in shear, from a bulk modulus of 161 GPa, a shear modulus of 55.3 GPa and a density of 7.91 g/cm³. Its acoustic impedance is 43.1 MRayl.", "The three waves' speeds in km/s are 5.56, 3.02 and 1.81 along a; 5.21, 2.92 and 1.79 along b; 6.17, 3.03 and 2.91 along c. Over all directions they range from 1.79 to 6.22.", "Debye temperature: 394 K, from a mean speed of 2.94 km/s, which is over the single crystal's directions and weights the slowest waves most.", "Cahill's model gives 1.05 W/(m K) at 300 K for the conductivity that its lattice would have as a glass, which is roughly the least that it could have.", "Slack's formula gives 3.1 W/(m K) at 300 K, for 12 atoms in the primitive cell and a Grüneisen parameter of 2.09, which is only guessed from Poisson's ratio, 0.35. No scattering of phonons was calculated."]}, "run_times": {"this_calculation": ["r²SCAN relaxation in a fixed cell for the elastic constants, 9 runs (12 atoms, 150 k-points): from 18 s to 43 s (both of those: 6 steps) on 16 vCPUs (Intel Xeon), summing to 4.2 min."]}}